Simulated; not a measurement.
{"formula": "MgCdS2", "space_group": "Cm", "property": "piezoelectric response", "method": {"name": "r²SCAN, from the Berry phases and stresses of strained cells, the Born charges and the vibrations at Γ, at 0 K", "program": "dft", "known_error": "In our tests of r²SCAN on three crystals like wurtzite, d₃₃ was 2 to 20% from the measured one, and a soft crystal's coefficients, or those whose electrons' and atoms' parts largely cancel, can be much further off."}, "notes": ["The coefficients are the independent ones of one domain, in Voigt's notation, with x along a and y in the plane of a and b. e is for a held strain, and d for a free crystal. Both change sign in the inverted crystal.", "The remaining notes are on the crystal's structure and ground state.", "The gap in r²SCAN is typically 20 to 30% too narrow, by our tests."], "structure": {"cell": {"a": 13.527, "b": 4.083, "c": 7.053, "beta": 100.11}, "sites": [["Mg", "2a", 0, 0, 0], ["Mg", "2a", 0.2528, 0, 0.754], ["Cd", "2a", 0.5027, 0, 0.5044], ["Cd", "2a", 0.7496, 0, 0.2451], ["S", "2a", 0.0692, 0, 0.7013], ["S", "2a", 0.3116, 0, 0.4454], ["S", "2a", 0.5583, 0, 0.178], ["S", "2a", 0.816, 0, 0.9287]], "relaxed_in": "r²SCAN", "starting_structure": "a calculated one from the Alexandria database"}, "values": {"largest_longitudinal_e_C_per_m2": 0.35, "largest_longitudinal_d_pC_per_N": 6.2, "largest_shear_d_pC_per_N": 11.2, "size_of_hydrostatic_d_pC_per_N": 0.0, "largest_longitudinal_g_mV_m_per_N": 90.1, "largest_thickness_coupling_k2_percent": 1.9, "largest_shear_thickness_coupling_k2_percent": 4.8, "largest_clamped_film_e31f_C_per_m2": 0.34, "largest_harvesting_figure_GPa": 1.7, "e_C_per_m2": {"e11": -0.32, "e12": 0.14, "e13": 0.18, "e15": -0.12, "e24": 0.26, "e26": 0.13, "e31": -0.13, "e32": 0.29, "e33": -0.16, "e35": 0.19}, "d_pC_per_N": {"d11": -5.6, "d12": 2.6, "d13": 2.9, "d15": -4.7, "d24": 9.2, "d26": 4.6, "d31": -2.3, "d32": 5.3, "d33": -3.0, "d35": 6.3}, "elastic_constants_GPa": {"C11": 96.6, "C12": 39.0, "C13": 44.8, "C22": 92.1, "C23": 50.1, "C33": 84.3, "C44": 25.1, "C55": 20.3, "C66": 13.9, "C15": 3.1, "C25": 6.9, "C35": -10.4, "C46": 6.9}}, "ground_state": {"method": "r²SCAN", "program": "dft", "energy_above_hull_meV_per_atom": 17, "magnetic_order": "none"}, "notes_on_the_results": {"notes": ["The longitudinal e is largest in size along (x, y, z) = (−0.49, 0.00, 0.87), at −0.35 C/m². Of that, +0.58 comes from the electrons with the atoms held, and −0.93 from the atoms' shifts.", "A plate's most nearly longitudinal thickness vibration has a coupling k² of up to 1.9%, with the plate's normal along (x, y, z) = (−0.48, 0.00, 0.87). Along it, the static permittivity with the cell held is 7.5, and the stiffness against stretching is 98 GPa. A shear thickness vibration's k² is up to 4.8%, with the normal along (x, y, z) = (−0.15, 0.50, 0.85). Its motion is along (x, y, z) = (0.64, 0.70, −0.30), with an e of 0.31 C/m² in size and a stiffness at zero field of 28.3 GPa. The static permittivity along that normal is 7.5.", "In a film that its substrate holds in the plane, the transverse coefficient e₃₁,f, which is the charge on its faces for a stretch in the plane, is up to 0.34 C/m² in size, with the film's normal along (x, y, z) = (0.98, 0.00, 0.18). With that normal, e₃₁,f is +0.34 C/m² for a stretch along (x, y, z) = (0.00, 1.00, 0.00), against +0.31 for one across that. Of the +0.34, −0.54 comes from the electrons with the atoms held, and +0.88 from the atoms' shifts. The harvesting figure e₃₁,f²/ε is up to 1.7 GPa, with the normal along (x, y, z) = (0.98, 0.00, 0.18), where the film's relative permittivity is 7.7.", "In size, the largest longitudinal d is 6.2 pC/N, along (x, y, z) = (−0.48, 0.00, 0.87). The largest voltage coefficient g of a plate with electrodes on its faces, which is d over the free crystal's permittivity, both along its normal, is 90.1 mV m/N, along (x, y, z) = (−0.48, 0.00, 0.87). The largest shear coefficient of any cut is 11.2 pC/N in size, with the field along (x, y, z) = (0.43, 0.00, 0.90), and the shear in the plane normal to the field. The hydrostatic coefficient, which is the polarisation that an equal pressure on all sides gives, is 0.0 pC/N in size."]}, "run_times": {"this_property": ["r²SCAN DFPT Γ-point phonons, permittivity and Born charges with their ground state (8 atoms, 80 k-points, further k-points of its own for the field's response): 37 s on 16 vCPUs (AMD EPYC).", "r²SCAN single point with Berry-phase polarisation, 9 runs (8 atoms, 144 k-points): 19 to 29 s each on 4 vCPUs (AMD EPYC), summing to 3.6 min.", "Together these used 24 vCPU-minutes."]}}